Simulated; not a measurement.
{"title": "HF breaking the Si–Si back bond of (*Si)₂(*SiH)SiF, with H₂O as the proton's relay, on Si(100)-(2×1), with one H on each dimer atom (strained by -2%)", "sort": "cleavage of a back bond", "process": "chemical etching, by neutral molecules or atoms in a vacuum, with no ions, light or solvent", "equation": "(*Si)₂(*SiH)SiF + HF(g) + H₂O(g) → (*Si)(*SiH)SiF₂ + *SiH + H₂O(g)", "notation": "A star marks an atom that is bound to the rest of the solid, a dot a dangling bond, and (g) one molecule or atom in the gas.", "surface": "Si(100)-(2×1), with one H on each dimer atom. The slab was compressed by 2% along both directions of its plane, and its held atoms kept their heights. On the reacting Si atom, F took the place of H.", "molecules": ["HF, hydrogen fluoride", "H₂O, water"], "series": [{"series": "A molecule breaks one of a surface atom's bonds (the etchant: HF; the surface: Si(100)-(2×1), with one H on each dimer atom; the site: 1; the bond: to *Si (a back bond); the atom's end groups: F; the atom's bonds to the solid: 3; the strain, in %: -2)", "what_changes": "the proton's relay", "here": "H₂O"}, {"series": "A molecule breaks one of a surface atom's bonds (the etchant: HF; the proton's relay: H₂O; the surface: Si(100)-(2×1), with one H on each dimer atom; the site: 1; the atom's end groups: F; the atom's bonds to the solid: 3; the strain, in %: -2; the kind of bond: one to the solid)", "what_changes": "the bond", "here": "to *Si (a back bond)"}, {"series": "A molecule breaks one of a surface atom's bonds (the etchant: HF; the proton's relay: H₂O; the surface: Si(100)-(2×1), with one H on each dimer atom; the site: 1; the bond: to *Si (a back bond); the atom's end groups: F; the atom's bonds to the solid: 3)", "what_changes": "the strain, in %", "here": "-2"}], "method": {"slab": "The slab was cut from the bulk crystal, with 7 atomic layers and an H-capped back. The lowest 2 layers and their H are held. For this record DFT relaxed all but the 32 held atoms of the slab's 80 (Si₅₆H₂₃F), in a periodic cell of 10.65 by 10.65 Å at 90° (1.14 nm²) that is 25 Å high. The cell's sides and the held atoms' places were set beforehand, with our DFT code, another plane-wave PAW code.", "dft": "Plane-wave PAW DFT in VASP 6.6.1, with a cutoff of 500 eV, a 2×2 mesh of k-points shifted from Γ by 0.5 and 0.5 of a step, Gaussian smearing of 0.01 eV and a dipole correction. Each gas is one molecule in a box, at the same cutoff. The PAW datasets are VASP's F_GW_new, H_GW, O_GW_new and Si, whose projectors are applied in real space on slabs. Structures were converged on r²SCAN+rVV10's own forces, to 0.03 eV/Å unless a doubt says otherwise, by our optimiser, in which a learned potential only chooses the next point. Each energy is then a single point from a fresh start, with its total moment held at a whole number. Where a closed shell on a slab had orbitals that polarise easily, or a narrow gap, a start with opposed moments was tried too, and a triplet if that won, if the gap was narrow or, in r²SCAN+rVV10, if one atom had filled and empty levels close together. A molecule with a small gap was tried at other total moments. Other methods began from r²SCAN+rVV10's moments, and on a slab kept an open shell's total. The lowest state is given, and that search can miss a lower one. The values in HSE06-D3(BJ), rev-vdW-DF2 and RPBE are such single points on r²SCAN+rVV10's structures, and not those methods' own minima or saddles. RPBE has no dispersion term, so can put a state that dispersion binds, as it does a large adsorbed molecule, far too high. Short launches in RPBE start each run, seed its spins, and print the charges of r²SCAN+rVV10's orbitals, which they then hold still. Their energies and forces, of which VASP can warn, aren't used. HSE06's exact exchange is on VASP's coarser grid (PRECFOCK = Fast), which by an estimate puts about 1% of such cases off by 0.02 to 0.05 eV, or over 10% of a small value.", "search": "Paths were searched with the potential PET-MAD (PET-MAD-S 1.6, learned from r²SCAN without spin), with D3(BJ) added. From 2 choices of reacting atoms it relaxed 159 poses with the bonds half made, tried to climb from 9 of them to saddles, and drove the bonds from 16 other starts, and found 6 paths, repeats included. 7 of the lowest paths were then tried in DFT. The record gives one that runs downhill from the gas if there is one, and otherwise the lowest, preferring those without side reactions. Each saddle has a negative curvature in DFT, and was followed down on both sides. A lower path, or another reaction altogether, may exist. Any barrier between the gas and the path's start wasn't searched for in DFT. Beside those counts, a second search from 29 new starts, with another learned potential, offered DFT two further paths. The lowest product was also sought by a second search, from new starts.", "clusters": "A value “on a cluster” is the slab's in HSE06-D3(BJ), plus the named method's less HSE06-D3(BJ)'s on H18F2OSi9, which is cut from each structure around the reacting atoms, with H on its 12 cut bonds. A gas is its own cluster. Those runs are PySCF's, all-electron and scalar-relativistic (X2C), with density fitting and no counterpoise correction. The functionals are in x2c-TZVPPall with added diffuse functions, and the VV10 and rVV10 terms are evaluated on densities that were converged without them. Whatever the cluster leaves out, such as most of a molecule's binding by dispersion, stays the hybrid's. As a test of the cut, the change from r²SCAN+rVV10 to HSE06-D3(BJ) in the reaction energy differs by 0.03 eV between cluster and slab, or 4% of that value. In six steps of deposition, ωB97M-V's values on a cluster lay a mean 0.07 eV (6%) from its values on the whole slab in our DFT code, mostly binding more, and 0.19 eV (25%) for one adsorption.", "zero_point_terms": "They are harmonic, from the vibrations of 15 atoms at and around the reacting bonds, with all the others held. DFT's are from central differences of 0.03 Å, which soften the turning of an X–H, so that a free H₂'s or HF's reads up to about 200i cm⁻¹. "}, "known_errors": ["Where 17 saddles from the same search were set against experiments, mostly for small molecules on silicon and metals, r²SCAN+rVV10's energy from the gas was off by 0.38 eV on average (70% of their mean size), and too low in 16. Against seven measured activation energies of eliminations from silanes, halodisilanes and germanes in the gas, r²SCAN+rVV10 with zero-point terms was off by 0.18 eV on average (8%), and missed our mark on the changes between like reactions (0.28 eV off, or about 100% of their mean size). On those molecules ωB97M-V (7%) and CCSD(T) (5%) met our marks. The highest step of one atom's removal didn't predict the measured activation energies of eight whole etches of Si and SiO₂, and missed our mark. Three of those, all by halogens or their atoms, had a stage for which no path to a stable product was found, and the other five were off by 0.8 eV on average (about 80%). These checks, and any counts of repeated searches, are from calculations in our DFT code, another code. The quickest 26 of 28 steps that were searched afresh in both codes had the same sort of outcome, though in one a search found only a part of the path. Their r²SCAN+rVV10 barriers and other energies differed by a mean 0.018 eV (under 2%), and by at most 0.05 eV but for two reaction energies (0.13 and 0.28 eV), whose searches probably found different products. The other 2 weren't compared.", "In a random 44 steps with a whole barrier, a harder search from another seed moved that by a mean 0.04 eV (3%), and lowered no highest saddle by over 0.05 eV, but in two it found only a barrier 0.3 or 0.5 eV (5 or 48%) higher. Of eight with a partial or stray path, it lowered one by 1.05 eV (75% of those barriers' mean). Of 11 with no barrier, it gave a saddle in one. ", "Energies are electronic ones, extrapolated to no smearing, with no zero-point, thermal or entropy terms and no spin–orbit coupling. They hold for this slab and coverage, and the slab's size wasn't varied for this case."], "doubts": ["This is the flat monohydride, whereas a wafer that was last cleaned in HF is rougher and richer in H.", "Some of these results are doubtful; see the notes after them."], "reacting_bonds": {"mechanism_searched": "The reacting Si atom gains F, and the Si atom from which it parts gains H. The proton goes by way of H₂O, which takes it and gives up one of its own.", "site_and_mechanism": "by a relay", "bonds_to_form": ["Si49–F81", "O83–H82", "Si41–H84"], "bonds_to_break": ["F81–H82", "O83–H84", "Si49–Si41"]}, "outcome": "One saddle was found on the path.", "values": [{"quantity": "barrier, for a later part of the step", "definition": "The energy of the saddle less that of the adsorbed complex. The path itself starts 0.92 eV above the latter, and no barrier between those two was calculated.", "eV": {"r²SCAN+rVV10": 1.28, "HSE06-D3(BJ)": 1.43, "rev-vdW-DF2": 1.28, "RPBE": 1.6, "ωB97M-V on a cluster": 1.47}, "agreement": "The slab's 3 methods with dispersion span 0.15 eV, or 12% of r²SCAN+rVV10's value.", "zero_point_term_to_add_eV": {"r²SCAN+rVV10": -0.09}}, {"quantity": "saddle's energy from the gas, for a later part of the step", "definition": "The energy of the saddle less that of the reactants apart. It's negative where the saddle lies below the gas's level.", "eV": {"r²SCAN+rVV10": 0.38, "HSE06-D3(BJ)": 0.65, "rev-vdW-DF2": 0.46, "RPBE": 1.37, "ωB97M-V on a cluster": 0.68}, "agreement": "The slab's 3 methods with dispersion agree on the sign, and span 0.27 eV, or 71% of r²SCAN+rVV10's value. RPBE, without dispersion, has the same sign as r²SCAN+rVV10.", "zero_point_term_to_add_eV": {"r²SCAN+rVV10": 0.07}}, {"quantity": "reverse barrier, for a part of the step", "definition": "The energy of the saddle less that of the path's end.", "eV": {"r²SCAN+rVV10": 1.49, "HSE06-D3(BJ)": 1.48, "rev-vdW-DF2": 1.39, "RPBE": 1.47, "ωB97M-V on a cluster": 1.75}, "agreement": "The slab's 3 methods with dispersion span 0.10 eV, or 7% of r²SCAN+rVV10's value.", "zero_point_term_to_add_eV": {"r²SCAN+rVV10": -0.01}}, {"quantity": "adsorption energy", "definition": "The energy of the adsorbed complex less that of the reactants apart. It's negative where the gas binds, before it reacts. Only places near the reacting sites were searched.", "eV": {"r²SCAN+rVV10": -0.9, "HSE06-D3(BJ)": -0.79, "rev-vdW-DF2": -0.82, "RPBE": -0.23, "ωB97M-V on a cluster": -0.79}, "agreement": "The slab's 3 methods with dispersion agree on the sign, and span 0.11 eV, or 12% of r²SCAN+rVV10's value. RPBE, without dispersion, has the same sign as r²SCAN+rVV10.", "zero_point_term_to_add_eV": {"r²SCAN+rVV10": 0.17}}, {"quantity": "reaction energy", "definition": "The energy of the products apart less that of the reactants apart. It's negative where the step releases energy. The surface after was relaxed from this path's end, and may not be in its lowest form.", "eV": {"r²SCAN+rVV10": -0.79, "HSE06-D3(BJ)": -0.56, "rev-vdW-DF2": -0.67, "RPBE": -0.28, "ωB97M-V on a cluster": -0.77}, "agreement": "The slab's 3 methods with dispersion agree on the sign, and span 0.23 eV, or 29% of r²SCAN+rVV10's value. RPBE, without dispersion, has the same sign as r²SCAN+rVV10.", "zero_point_term_to_add_eV": {"r²SCAN+rVV10": 0.02}}, {"quantity": "reaction energy before anything leaves", "definition": "The energy of the path's end less that of the reactants apart.", "eV": {"r²SCAN+rVV10": -1.11, "HSE06-D3(BJ)": -0.84, "rev-vdW-DF2": -0.93, "RPBE": -0.1, "ωB97M-V on a cluster": -1.06}, "agreement": "The slab's 3 methods with dispersion agree on the sign, and span 0.27 eV, or 24% of r²SCAN+rVV10's value. RPBE, without dispersion, has the same sign as r²SCAN+rVV10.", "zero_point_term_to_add_eV": {"r²SCAN+rVV10": 0.09}}, {"quantity": "desorption energy of what leaves", "definition": "The energy of the products apart less that of the path's end. It includes the surface's relaxation afterwards, and no barrier to it was searched for.", "eV": {"r²SCAN+rVV10": 0.31, "HSE06-D3(BJ)": 0.27, "rev-vdW-DF2": 0.27, "RPBE": -0.18, "ωB97M-V on a cluster": 0.3}, "agreement": "The slab's 3 methods with dispersion agree on the sign, and span 0.04 eV, or 13% of r²SCAN+rVV10's value. RPBE, without dispersion, has the opposite sign to r²SCAN+rVV10.", "zero_point_term_to_add_eV": {"r²SCAN+rVV10": -0.06}}], "notes": ["A separate search over sites and conformers found no product of this equation alone that lies more than 0.05 eV below this path's.", "No rate is given, since the barrier or the vibrations that were calculated don't support one."], "states": {"about": "All of these are r²SCAN+rVV10's, unless a key names another method. An atom's number is its place in the cell, and a bonded neighbour is any atom within about 1.3 times the sum of the covalent radii, which at a saddle can be a mere contact. Energies count from the surface before the step, with any arriving gas far away. An imaginary wavenumber is from DFT's curvature along a direction that the optimiser's model gave, so its size is roughly a lower limit. Stiff vibrations are the harmonic ones above 1300 cm⁻¹, of the atoms around the reacting bonds alone. A slab's gap and edges are those of the whole thin slab at its k-points, surface states and underside included, so they aren't the material's own. Those points omit Γ, so they can overstate even the slab's gap, and serve only to compare states. Where a molecule has no bound empty level, its LUMO is a state of its box. The dipole is the whole cell's, and is positive where its positive end is on top. Bader's charges are left out where their basins were doubtful, and on a slab with covalent bonds between like atoms, where their signs can mislead. Hirshfeld's are on another scale, and are usually several times smaller. ", "in_order": [{"state": "the surface before the step", "is": "a minimum", "lengths_Å": {"Si49–Si41": 2.33}, "stiff_vibrations_per_cm": [2162, 2168], "bonded_neighbours_Å": {"Si41": "Si49 2.33, Si50 2.34, Si37 2.34, Si34 2.35", "Si49": "F80 1.62, Si41 2.33, Si48 2.33, Si52 2.40"}, "hirshfeld_charges_e": {"Si41": -0.01, "Si49": 0.18}, "gap_eV": {"r²SCAN+rVV10": 1.61, "HSE06-D3(BJ)": 2.07}, "band_edges_from_the_vacuum_eV": {"r²SCAN+rVV10": {"highest_filled": -5.24, "lowest_empty": -3.62}, "HSE06-D3(BJ)": {"highest_filled": -5.5, "lowest_empty": -3.43}}, "dipole_e_Å": -0.08}, {"state": "the first arriving gas", "is": "a molecule of HF", "lengths_Å": {"F81–H82": 0.92}, "stiff_vibrations_per_cm": [4055], "bonded_neighbours_Å": {"F81": "H82 0.92", "H82": "F81 0.92"}, "hirshfeld_charges_e": {"F81": -0.22, "H82": 0.22}, "homo_lumo_gap_eV": {"r²SCAN+rVV10": 9.72, "HSE06-D3(BJ)": 10.73}}, {"state": "the second arriving gas", "is": "a molecule of H₂O", "lengths_Å": {"O83–H84": 0.96}, "stiff_vibrations_per_cm": [1629, 3778, 3882], "bonded_neighbours_Å": {"O83": "H84 0.96, H85 0.96", "H84": "O83 0.96"}, "hirshfeld_charges_e": {"O83": -0.31, "H84": 0.15}, "homo_lumo_gap_eV": {"r²SCAN+rVV10": 7.19, "HSE06-D3(BJ)": 7.95}}, {"state": "the adsorbed complex", "is": "a minimum off the path, the lowest that was found with the gas whole, which may lie at another site", "energy_eV": -0.9, "lengths_Å": {"O83–H82": 1.53, "F81–H82": 0.97, "O83–H84": 0.96, "H85–F80": 1.88, "F81–Si46": 3.01}, "stiff_vibrations_per_cm": [1630, 2158, 2184, 2991, 3686, 3816], "bonded_neighbours_Å": {"Si46": "Si54 2.33, Si51 2.33, Si35 2.34, Si34 2.35", "F80": "Si49 1.64", "F81": "H82 0.97", "H82": "F81 0.97", "O83": "H84 0.96, H85 0.97", "H84": "O83 0.96", "H85": "O83 0.97"}, "hirshfeld_charges_e": {"Si46": 0.01, "F80": -0.18, "F81": -0.2, "H82": 0.12, "O83": -0.21, "H84": 0.17, "H85": 0.15}, "gap_eV": {"r²SCAN+rVV10": 1.61, "HSE06-D3(BJ)": 2.07}, "dipole_e_Å": 0.16}, {"state": "the path's start", "is": "a minimum", "energy_eV": 0.02, "lengths_Å": {"Si49–F81": 1.77, "O83–H82": 1.07, "Si41–H84": 3.89, "F81–H82": 1.33, "O83–H84": 0.98, "Si49–Si41": 2.48}}, {"state": "the saddle", "is": "a saddle", "energy_eV": 0.38, "lengths_Å": {"Si49–F81": 1.65, "O83–H82": 0.99, "Si41–H84": 1.93, "F81–H82": 1.65, "O83–H84": 1.13, "Si49–Si41": 3.03}, "angles_deg": {"H82–F81–Si49": 127, "Si41–Si49–F81": 83, "F81–H82–O83": 137, "H84–O83–H82": 98, "O83–H84–Si41": 161, "Si49–Si41–H84": 67}, "imaginary_wavenumber_per_cm": 290, "stiff_vibrations_per_cm": [1539, 1566, 2144, 2156, 3214, 3418], "bonded_neighbours_Å": {"Si41": "Si37 2.34, Si50 2.35, Si34 2.36", "Si49": "F80 1.65, F81 1.65, Si52 2.36, Si48 2.39", "F81": "Si49 1.65", "H82": "O83 0.99", "O83": "H82 0.99, H85 0.99, H84 1.13", "H84": "O83 1.13"}, "hirshfeld_charges_e": {"Si41": -0.08, "Si49": 0.27, "F81": -0.17, "H82": 0.17, "O83": -0.1, "H84": 0.07}, "gap_eV": {"r²SCAN+rVV10": 1.4, "HSE06-D3(BJ)": 1.84}, "dipole_e_Å": 0.13}, {"state": "the path's end", "is": "a minimum", "energy_eV": -1.11, "lengths_Å": {"Si49–F81": 1.62, "O83–H82": 0.97, "Si41–H84": 1.49, "F81–H82": 1.82, "O83–H84": 2.95, "Si49–Si41": 3.49}, "stiff_vibrations_per_cm": [1603, 2137, 2154, 2182, 3711, 3833], "bonded_neighbours_Å": {"Si41": "H84 1.49, Si37 2.32, Si34 2.32, Si50 2.33", "Si49": "F80 1.62, F81 1.62, Si52 2.37, Si48 2.40", "F81": "Si49 1.62", "H82": "O83 0.97", "O83": "H85 0.96, H82 0.97", "H84": "Si41 1.49"}, "hirshfeld_charges_e": {"Si41": 0.06, "Si49": 0.33, "F81": -0.16, "H82": 0.12, "O83": -0.26, "H84": -0.09}, "gap_eV": {"r²SCAN+rVV10": 1.64, "HSE06-D3(BJ)": 2.1}, "dipole_e_Å": 0.02}, {"state": "the surface after the step", "is": "a minimum", "lengths_Å": {"Si49–F81": 1.6, "Si41–H84": 1.49, "Si49–Si41": 3.47}, "stiff_vibrations_per_cm": [2146, 2158, 2181], "bonded_neighbours_Å": {"Si41": "H84 1.49, Si37 2.31, Si34 2.32, Si50 2.33", "Si49": "F81 1.60, F80 1.62, Si52 2.38, Si48 2.40", "F81": "Si49 1.60", "H84": "Si41 1.49"}, "hirshfeld_charges_e": {"Si41": 0.05, "Si49": 0.33, "F81": -0.19, "H84": -0.09}, "gap_eV": {"r²SCAN+rVV10": 1.65, "HSE06-D3(BJ)": 2.11}, "band_edges_from_the_vacuum_eV": {"r²SCAN+rVV10": {"highest_filled": -5.41, "lowest_empty": -3.76}, "HSE06-D3(BJ)": {"highest_filled": -5.68, "lowest_empty": -3.57}}, "dipole_e_Å": -0.18}, {"state": "the leaving gas", "is": "a molecule of H₂O", "lengths_Å": {"O83–H82": 0.96}, "stiff_vibrations_per_cm": [1636, 3787, 3890], "bonded_neighbours_Å": {"H82": "O83 0.96", "O83": "H82 0.96, H85 0.96"}, "hirshfeld_charges_e": {"H82": 0.15, "O83": -0.31}, "homo_lumo_gap_eV": {"r²SCAN+rVV10": 7.19, "HSE06-D3(BJ)": 7.96}}]}, "structures": {"about": "Positions in Å of the reacting groups and the atoms that hold them, with the vacuum along +z. The minima and saddles are r²SCAN+rVV10's. The slab is periodic in its plane, so two bonded atoms may be printed a cell apart.", "the path's start": "Si34 2.70 7.94 12.55; Si37 5.31 5.32 12.32; Si41 3.99 6.46 13.87; Si48 1.40 3.96 13.87; Si49 3.10 4.68 15.36; Si50 5.77 7.48 15.01; Si52 4.94 3.14 15.07; F80 2.55 3.70 16.60; F81 3.00 5.95 16.58; H82 2.66 7.22 16.74; O83 2.25 8.17 17.00; H84 2.69 8.93 16.58; H85 1.29 8.19 16.70", "the saddle": "Si34 2.72 7.99 12.50; Si37 5.25 5.31 12.37; Si41 3.95 6.53 13.89; Si48 1.42 3.92 13.94; Si49 3.12 4.18 15.61; Si50 5.78 7.49 15.00; Si52 5.06 2.96 15.07; F80 2.56 3.03 16.66; F81 3.24 5.29 16.83; H82 2.54 6.78 16.90; O83 2.41 7.54 16.28; H84 2.79 7.05 15.34; H85 1.45 7.76 16.21", "the path's end": "Si34 2.65 8.06 12.47; Si37 5.32 5.32 12.28; Si41 4.09 6.70 13.69; Si48 1.40 3.88 13.96; Si49 3.02 4.07 15.72; Si50 5.81 7.48 15.05; Si52 5.01 2.96 15.09; F80 2.49 3.04 16.85; F81 3.15 5.38 16.66; H82 2.82 7.17 16.57; O83 2.63 8.04 16.19; H84 3.15 5.77 14.38; H85 2.83 8.68 16.88"}, "notes_on_the_results": {"doubts": ["The path's start lies 0.92 eV above the adsorbed complex. No path up to it was converged, so a higher saddle may lie there.", "At the path's start F81–H82 parted already. No saddle was located for that, and one may lie higher."]}, "run_times": ["search for the step's paths with the learned potential PET-MAD and D3(BJ) (85 atoms): 1,738 s on 16 vCPUs (Intel Xeon).", "starts for a second search with the learned potential PET-MAD and D3(BJ) (85 atoms): 213 s on 8 vCPUs (AMD EPYC).", "searches for saddles and their ends with a learned potential, and not DFT (85 atoms): 78 s on one shared H100.", "single points on a second search's paths with the learned potential PET-MAD and D3(BJ) (85 atoms): 86 s on 4 vCPUs (AMD EPYC).", "search for the lowest product with the learned potential PET-MAD and D3(BJ), 2 runs (82 to 85 atoms): 223 to 226 s each on 16 vCPUs (AMD EPYC).", "first guesses at the step's saddles with the learned potential PET-MAD and D3(BJ) (82 atoms): 346 s on 16 vCPUs (AMD EPYC).", "relaxations with a learned potential, and not DFT (82 atoms): 42 s on one shared H100.", "checks of the proposed structures with the learned potential PET-MAD and D3(BJ) (82 atoms): 17 s on 8 vCPUs (AMD EPYC).", "single points of a molecule or a capped cluster in HSE06-D3(BJ), ωB97M-V, r²SCAN+rVV10, in a triple-zeta basis, in PySCF, 5 runs (25 to 30 atoms): 229 to 328 s each on 16 vCPUs (AMD EPYC, Intel Xeon).", "single points of a molecule or a capped cluster in HSE06-D3(BJ), ωB97M-V, r²SCAN+rVV10, in a triple-zeta basis, in PySCF, 3 runs (2 to 3 atoms): 7 to 12 s each on 8 vCPUs (AMD EPYC)."]}